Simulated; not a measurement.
{"formula": "Ag5Mg3F12", "space_group": "P-62m", "property": "Bader charges", "method": {"name": "r²SCAN, with Bader's analysis of the density", "program": "our DFT code", "known_error": "In our tests on over 100 crystals, our DFT code's and VASP's mean charges of an element differed by 0.01 e in the median, and by about 0.3 e at most, in perchlorates, where our DFT code's match a calculation with all the electrons."}, "notes": ["Sites are numbered by element in the order of the structure's list, and are given only where an element's atoms differ by 0.05 e or more.", "A Bader charge is not an oxidation state: in a salt it's usually smaller, and in an alloy it also counts how the atoms share the space.", "Our own script averages the atoms' charges, and gives any maximum of the density on a bond between two like atoms of a non-metal or metalloid to those atoms.", "Electrons between the atoms, as in an electride, count as an atom's unless the density has a maximum there.", "The remaining notes are on the crystal's structure and ground state.", "Without a U, r²SCAN can turn an insulating oxide or halide with moments into a metal.", "r²SCAN can give a metal moments that are too large, or that the real one lacks, and can choose the wrong order."], "caution": "The crystal's structure or ground state is in some doubt; see the notes after the results.", "values": {"mean_charges_e": {"Ag": 0.89, "Mg": 1.79, "F": -0.82}, "charges_of_unlike_sites_e": {"F1": -0.87, "F2": -0.85, "F3": -0.78}, "mean_basin_volumes_Å3": {"Ag": 16.7, "Mg": 4.5, "F": 13.0}}, "structure": {"cell": {"a": 9.786, "c": 3.083}, "sites": [["Ag", "2c", "1/3", "2/3", 0], ["Ag", "3f", 0.2782, 0, 0], ["Mg", "3g", 0.6592, 0, 0.5], ["F", "3f", 0.5319, 0, 0], ["F", "3f", 0.7946, 0, 0], ["F", "6k", 0.213, 0.4459, 0.5]], "relaxed_in": "r²SCAN", "starting_structure": "a calculated one from the Alexandria database"}, "ground_state": {"method": "r²SCAN", "program": "our DFT code", "energy_above_hull_meV_per_atom": 33, "magnetic_order": "ferromagnetic", "kind_of_order_is_decided_in_this_method": false}, "notes_on_the_results": {"notes": ["The remaining notes are on the crystal's structure and ground state.", "The magnetic order is undecided, since the lowest states are too close to rank with confidence."]}, "run_times": {"this_property": ["Our DFT code, r²SCAN single point with Bader charges (20 atoms, 400 k-points, spin-polarised): 72 s on 16 vCPUs (AMD EPYC)."]}}